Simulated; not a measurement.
{"material": "amorphous HfSiO₄", "defect": "interstitial F", "method": "These results are calculated by density functional theory, in the hybrid HSE06 unless a key names another functional. The film is modelled by 6 periodic cells, with no surface, which were chosen from 8 for a low energy, a wide gap and few dangling bonds. First the learned potential PET-MAD-S 1.6 quenched them from the melt at about 70 K/ps, with springs to keep hot anions from pairing. r²SCAN then aged each by keeping whichever of over 100 local disturbances lowered it, and r²SCAN+rVV10 relaxed it to zero stress. Plain r²SCAN then relaxed its atoms once more. Each site is a random hollow of a cell. The film only relaxes about the defect, and isn't melted or annealed with it, so an impurity that was there during growth may be bonded otherwise. The search can move the defect by a bond or more, and to another place at each charge. Our plane-wave PAW DFT code relaxed each charge at fixed volume and spin, first in r²SCAN (500 eV) from distorted starts and from the neighbouring charges' structures, and then in HSE06 (450 eV) from the best of those, at Γ. Spin–orbit coupling and zero-point motion are left out. Charged cells have Kumagai and Oba's correction, and vertical levels that of Gake et al., both in our own code, with the film's dielectric constants from perturbation theory in r²SCAN, at Γ in one to three of its cells.", "known_error": "In our tests, mostly on vacancies, H and main-group guests in oxides and nitrides, a site's thermodynamic level in HSE06 moved by 0.05 eV in VASP at the same structures (root mean square), by 0.2 in a cell four times as large, and by 0.2 with 60% more starts, which moved a mean of six sites by 0.1. Most hardly moved, and a few by 1 eV or more. Those starts moved HSE06's vertical levels by 0.4 eV, and formation energies in both HSE06 and r²SCAN by 0.2, apart from two sites in Si₃N₄. Where we compared them, HSE06's gaps of such cells lay from about 1.5 eV under measured ones (SiO₂ and AlN) to about 1 over (Nb₂O₅), so whether a level near an edge is in a real film's gap isn't settled.", "check_against_measurements": "In HSE06, eleven vertical levels in amorphous oxides were 0.9 eV from measured absorption, photoemission and detrapping energies (root mean square), which misses our bar of 0.6, though an absorption also has the attraction that these leave out. The error in a change was 1.2 eV, against 2.1 for predicting none. HSE06's thermodynamic levels in two silicate glasses failed against redox potentials in melts: under 80% of pairs were in order, and changes were worse than predicting none. A melt compensates each charge and these cells don't, and the errors follow the defect's charge, by about 1 eV for each unit.", "definitions": "A level is the Fermi level at which two relaxed charges are equal in energy, whatever barrier lies between them. A vertical level keeps the atoms of its first charge, and has no attraction between electron and hole. Each method's edges are its own highest filled and lowest empty levels of the same cell with nothing added. They can be tail states, and they and the film's own traps can lie on the miscoordinated atoms that a fast quench leaves. U is the level at which a charge gains an electron less that at which it loses one. It is given only at sites where every carrier is on or beside the defect, so its mean needn't be the difference of the mean levels. A carrier counts as spread if under about half of it lies in a sphere of 15 atoms' volume. So small a cell can't hold a shallow, hydrogen-like state. A state with no unpaired electron is spin-restricted. Each method has its own state of each charge, which is the lowest that it found, except that one with a spread carrier has to be 0.7 eV lower to count, and one with a carrier trapped elsewhere 0.5 eV. Charges that weren't tried can be lower, as the film itself can trap further carriers. A bond is any contact within 0.45 Å of the covalent radii's sum that no third atom bridges at over 80°. Formation energies have the Fermi level at the method's own valence edge, and exchange atoms with F₂ molecules. They leave out what the glass itself gained, where undoing the defect shows a gain. An atom's spin or share is that in its Voronoi cell.", "charges_tried": ["0", "−1"], "site": "1 of 6", "place_angstrom": [10.58, 4.3, 7.82], "the_host_cells_atoms_by_number_of_bonds_in_r2scan": {"Hf": {"5": 2, "6": 12, "7": 2, "8": 2}, "O": {"2": 36, "3": 31, "4": 5}, "Si": {"4": 17, "5": 1}}, "structure_before_relaxing_made_from_the_r2scan_host": {"lattice_angstrom": [[11.572, 0.355, 0.356], [0.357, 11.033, -0.283], [0.352, -0.285, 11.253]], "positions_angstrom": {"Hf1": [3.25, 3.2, 6.67], "Hf2": [8.77, 5.44, 6.01], "Hf3": [0.59, 6.2, 6.61], "Hf4": [2.67, 8.62, 6.15], "Hf5": [2.84, 6.57, 9.41], "Hf6": [0.67, 9.71, -0.12], "Hf7": [3.5, 2.41, 3.36], "Hf8": [0.32, 1.63, 1.77], "Hf9": [6.57, 3.13, 6.55], "Hf10": [3.47, 0.75, 0.31], "Hf11": [0.49, 3.52, 4.79], "Hf12": [5.27, 6.72, 6.67], "Hf13": [10.59, 7.65, 10.1], "Hf14": [1.68, 0.74, 9.2], "Hf15": [11.48, 4.37, 10.07], "Hf16": [1.31, 0.48, 5.88], "Hf17": [6.05, 4.79, 9.26], "Hf18": [9.54, 1.51, 6.75], "O19": [0.95, 11.45, 3.17], "O20": [2.25, 2.2, 5.0], "O21": [1.36, 9.3, 1.7], "O22": [9.23, 7.22, 6.86], "O23": [10.44, 0.63, 1.52], "O24": [2.72, 4.37, 1.02], "O25": [3.57, 7.61, -0.39], "O26": [12.03, 2.6, 9.55], "O27": [6.79, 7.86, 6.3], "O28": [2.51, 6.87, 7.48], "O29": [1.27, 7.74, 10.05], "O30": [8.77, 8.81, 4.76], "O31": [7.35, 1.3, 6.93], "O32": [4.82, 6.25, 8.56], "O33": [0.79, 5.78, 1.98], "O34": [4.19, 7.6, 5.08], "O35": [7.98, 6.93, 1.69], "O36": [8.7, 7.55, 10.51], "O37": [-0.24, 2.93, 3.08], "O38": [8.14, 6.01, 4.29], "O39": [10.87, 5.4, 5.78], "O40": [4.35, 8.7, 7.47], "O41": [11.38, 2.32, 6.17], "O42": [5.96, 10.83, 7.88], "O43": [2.33, 1.64, 7.45], "O44": [4.88, 3.63, 7.69], "O45": [1.59, -0.82, 7.57], "O46": [10.54, 9.04, 8.75], "O47": [7.94, 2.31, 10.97], "O48": [0.63, 8.27, 6.69], "O49": [7.37, 4.51, 2.29], "O50": [1.61, 0.21, 11.35], "O51": [9.88, 5.38, 2.55], "O52": [4.13, 5.16, 5.46], "O53": [1.75, 9.58, 4.54], "O54": [8.53, -0.8, 2.84], "O55": [9.13, 0.39, 5.13], "O56": [3.86, 10.68, 9.33], "O57": [8.26, 9.83, 7.06], "O58": [7.31, 3.33, 8.68], "O59": [2.26, 4.65, 9.83], "O60": [8.8, 3.46, 6.42], "O61": [4.78, 4.02, 10.45], "O62": [3.35, 6.24, 2.9], "O63": [3.01, 2.12, 10.37], "O64": [1.59, 4.37, 6.51], "O65": [11.44, 6.11, 8.83], "O66": [4.05, 9.95, 0.64], "O67": [9.31, 1.62, 8.73], "O68": [11.15, 5.99, 11.46], "O69": [11.04, 9.53, 3.81], "O70": [12.18, 10.65, 9.55], "O71": [4.76, 1.98, 5.74], "O72": [7.08, 1.96, 2.25], "O73": [11.33, 11.1, 6.94], "O74": [7.05, 5.64, 10.69], "O75": [2.15, 4.15, 3.54], "O76": [9.59, 4.01, 9.84], "O77": [5.38, 1.24, 0.36], "O78": [3.33, -0.32, 5.83], "O79": [6.33, 10.63, 5.29], "O80": [10.3, 9.41, 0.4], "O81": [6.86, 3.3, 4.59], "O82": [6.02, 8.14, 0.68], "O83": [4.99, 3.48, 2.77], "O84": [5.7, 8.91, 9.7], "O85": [4.37, 0.65, 3.6], "O86": [2.46, 1.77, 1.84], "O87": [7.9, 0.17, 0.53], "O88": [1.85, 6.72, 5.0], "O89": [11.48, 3.96, 0.87], "O90": [6.81, 5.27, 6.91], "Si91": [6.59, 3.31, 3.01], "Si92": [7.07, 10.86, 6.71], "Si93": [3.26, 3.67, 10.72], "Si94": [2.26, 5.2, 2.3], "Si95": [9.12, -0.37, 1.41], "Si96": [0.91, 9.81, 3.16], "Si97": [11.12, 5.43, 1.56], "Si98": [4.96, 9.76, 8.54], "Si99": [8.31, 8.41, 6.26], "Si100": [9.52, 10.05, 4.04], "Si101": [4.74, 8.7, -0.11], "Si102": [7.26, 7.19, 0.26], "Si103": [11.75, 9.94, 8.05], "Si104": [6.94, 1.49, 0.7], "Si105": [8.58, 2.77, 9.56], "Si106": [3.35, 6.29, 4.53], "Si107": [4.61, 0.39, 5.17], "Si108": [8.31, 5.74, 2.7], "F109": [10.58, 4.3, 7.82]}}, "gap_in_hse06_ev": 5.88, "gap_in_r2scan_ev": 4.72, "levels": [{"charges": "0/−1", "above_valence_edge_in_hse06_ev": 0.97, "below_conduction_edge_in_hse06_ev": 4.91, "above_valence_edge_in_r2scan_ev": -0.12, "notes_on_hse06": ["Here the spin changes on the atoms beside the F, and hardly on the F itself."]}], "vertical_levels": [{"from_charge": "0", "to_charge": "−1", "above_valence_edge_in_hse06_ev": 2.69, "below_conduction_edge_in_hse06_ev": 3.19}], "states_in_hse06": [{"charge": "0", "unpaired_electrons": 1, "carriers": "on or beside the defect", "lowest_of_the_charges_tried_at_fermi_levels": "below 0.97 eV", "formation_energy_in_hse06_ev": -0.84, "formation_energy_in_r2scan_ev": -0.85, "bonds_of_the_added_F": "Hf at 2.10, Hf at 2.23 Å", "atoms_with_most_spin": [{"atom": "O60", "spin": 0.52, "from_the_added_atom_angstrom": 2.5, "bonds": "Hf at 2.13, Hf at 2.20, Hf at 2.22 Å"}, {"atom": "O81", "spin": 0.41, "from_the_added_atom_angstrom": 4.6, "bonds": "Si at 1.65, Hf at 2.05 Å"}], "other_minima": [{"uncorrected_energy_over_this_in_hse06_ev": 0.34, "unpaired_electrons": 1}], "unpaired_electrons_tried_in_either_method": [1], "starts": {"HSE06": 2, "r²SCAN": 14}, "largest_force_ev_per_angstrom": 0.025, "relaxed_positions_of_atoms_that_moved_over_0.15_angstrom": {"Hf10": [3.35, 0.67, 0.36], "Hf15": [11.04, 4.38, 9.61], "O19": [0.93, 11.45, 3.32], "O24": [2.92, 4.28, 1.04], "O26": [12.04, 2.76, 9.52], "O33": [0.91, 5.81, 1.64], "O36": [8.81, 7.46, 10.59], "O37": [-0.45, 2.82, 3.22], "O38": [8.32, 5.94, 4.31], "O39": [10.94, 5.49, 5.65], "O47": [7.55, 1.96, 10.7], "O49": [7.63, 4.38, 2.35], "O51": [10.02, 5.52, 2.41], "O59": [2.54, 4.68, 9.81], "O60": [8.64, 3.33, 6.01], "O61": [4.97, 3.77, 10.48], "O65": [11.5, 6.28, 8.75], "O66": [3.9, 9.84, 0.61], "O68": [11.2, 5.72, 11.19], "O75": [2.04, 4.17, 3.43], "O76": [9.36, 3.75, 10.32], "O77": [5.26, 1.02, 0.56], "O81": [6.96, 3.09, 4.59], "O83": [5.15, 3.48, 2.85], "O89": [11.6, 3.77, 1.08], "Si91": [6.74, 3.22, 2.96], "Si97": [11.21, 5.32, 1.38], "Si104": [6.84, 1.28, 0.67], "Si105": [8.46, 2.64, 9.58], "F109": [9.87, 4.54, 7.86]}}, {"charge": "−1", "unpaired_electrons": 0, "lowest_of_the_charges_tried_at_fermi_levels": "above 0.97 eV", "formation_energy_in_hse06_ev": 0.13, "formation_energy_in_r2scan_ev": -0.97, "correction_included_in_hse06_ev": 0.08, "bonds_of_the_added_F": "Hf at 2.06, Hf at 2.29 Å", "unpaired_electrons_tried_in_either_method": [0], "starts": {"HSE06": 2, "r²SCAN": 10}, "largest_force_ev_per_angstrom": 0.04, "relaxed_positions_of_atoms_that_moved_over_0.15_angstrom": {"Hf2": [8.9, 5.37, 6.1], "Hf15": [11.13, 4.39, 9.69], "O25": [3.65, 7.47, -0.42], "O33": [0.81, 5.78, 1.79], "O36": [8.82, 7.48, 10.61], "O37": [-0.4, 2.85, 3.21], "O38": [8.3, 5.9, 4.32], "O39": [10.96, 5.49, 5.65], "O47": [7.58, 2.02, 10.74], "O51": [9.91, 5.41, 2.4], "O58": [7.42, 3.45, 8.62], "O59": [2.5, 4.64, 9.71], "O60": [8.72, 3.35, 6.18], "O61": [4.94, 3.81, 10.46], "O65": [11.64, 6.32, 8.84], "O66": [3.89, 9.83, 0.59], "O68": [11.21, 5.77, 11.26], "O76": [9.43, 3.76, 10.35], "O77": [5.29, 0.98, 0.51], "O81": [6.71, 3.19, 4.51], "O83": [4.99, 3.45, 2.61], "O89": [11.58, 3.79, 1.04], "Si97": [11.17, 5.31, 1.43], "Si104": [6.85, 1.32, 0.68], "F109": [10.02, 4.65, 7.97]}}]}